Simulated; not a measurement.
{"step": "Rh(cod)(Cp)* + O* → Rh(cod)* + cyclo[CH(O)CHCHCHCH]*", "abbreviations": {"cod": "1,5-cyclooctadiene, C8H12", "Cp": "cyclopentadienyl, C5H5"}, "face": "Rh(100)", "about": "Part of a network of reactions for the thermal atomic layer deposition of Rh on itself. The slab was cut from the crystal at rev-vdW-DF2's lattice (a = 3.811 Å), and is 7.6 Å thick, with its lowest 60% of atoms held. In rev-vdW-DF2 its surface energy is 14% above that of the lowest face that was tried, (111). In rev-vdW-DF2's tests of this slab with Cl, CO and an adatom, a finer k-mesh than the energies' moved an energy of adsorption by up to 0.01 eV (0.6%), a wider cell (where the site was the same) by 0.007 eV (0.4%), and more held layers by 0.02 eV (1.1%), where the percentages are of those energies' mean size.", "method": "Plane-wave PAW DFT in our DFT code. rev-vdW-DF2 made the structures and vibrations, from starts that learned potentials proposed, and r²SCAN+rVV10, optB88-vdW and RPBE are single points on those structures. optB88-vdW is close kin to rev-vdW-DF2, so their agreement shows little, and RPBE has no dispersion, so it binds large fragments too weakly. A star marks what is adsorbed. Each fragment is alone in its cell on a clean face, where a film that grows is crowded and rough. Energies are electronic, with no zero-point energy unless they say so. The slab is Rh125, with its lowest 75 atoms held, in a cell of 1.82 nm² by 30 Å, with a dipole correction. Its k-mesh is 2×2 shifted for structures and 3×3 shifted for energies, which are extrapolated from a Gaussian smearing of 0.2 eV. Each energy had a search for lower electronic states. rev-vdW-DF2's also tested for a magnet, and the other methods have spin only where it found one. Wavenumbers are with the slab held still, so by the reduced mass the stretch of a bond to one of its atoms is too low, by up to about half where that atom is much the lighter. Reactants and products are each at their lowest found, and apart, from runs that aren't among those timed here. For a metal complex that any cycle doses, a whole silane, H2, O2, O3 and N2O, that is only among the forms in which it lands from the gas. Atoms count as bonded within 1.22 times the sum of their covalent radii plus 0.1 Å, and hollows of different stacking aren't told apart.", "search": "The learned potential PET-MAD began 64 scans, and refined the lowest. Another learned potential climbed from 32 copies of the lowest tops. DFT tried 4 of the lowest paths, and a lower one may exist. Moves between sites and conformers are taken to be faster than the step. One calculator jumped between all these structures, which is the likely cause of any warning on its trajectory's energy.", "known_errors": ["Against 15 barriers of small molecules on Ru, Rh, Ir and NiAl, derived from measurements (three are those of functionals that match molecular beams, one of them RPBE), the mean absolute error was 0.41 eV (46% of the mean size) in rev-vdW-DF2, 0.50 (55%) in r²SCAN+rVV10, 0.35 (39%) in optB88-vdW and 0.16 (18%) in RPBE. On average rev-vdW-DF2 put the 7 from the gas 0.56 eV (77%) too low, the 5 splittings on the surface 0.29 eV (31%) too low and the 3 recombinations 0.28 eV (22%) too high. In rev-vdW-DF2, 29 differences between them of over 0.2 eV (0.87 on average) were 58% off, and 86% had the right sign. So rev-vdW-DF2 missed our pass mark (0.2 eV and 25%, with differences under 50% off and 85% right in sign). RPBE met it. Trends between faces are barely tested. No measured case had a halogen, a precursor or a large ligand, or was on Mo or a silicide.", "In all 26 whole reactions that were checked against tabulated enthalpies (of metal halides, carbonyls and RuO₄), all four methods put the way from the gaseous precursor to the film too far uphill, by a mean 1.6 to 1.9 eV a molecule (47% to 57% of the mean size). Their spread doesn't show this error, and how it's shared among the steps is unknown.", "A random 162 steps were searched again on PET-MAD alone, about three times as hard and from another seed. In rev-vdW-DF2 its top was over 0.1 eV lower (about 14% of a typical barrier) in 24, and that much higher in 11. Only 10 of the lower ones were converged saddles that lead to the products, and those were at most 0.5 eV lower.", "As a test of the program alone, VASP made r²SCAN+rVV10 single points on the same structures for 1099 steps of smaller fragments without spin. Its barriers differed from our DFT code's by a mean 0.004 eV (0.6% of their mean size), and by at most 0.03."], "outcome": "On the lowest proposed path DFT couldn't converge this step's saddle, so the barrier is only an estimate, which may be too high or too low. The top is no stationary point: DFT relaxed it with its reacting coordinates held where PET-MAD's path was highest, and with springs on any other bond within the adsorbate that was about to part. Its distances from the slab were held too, as a first relaxation slid away from that point or was otherwise unsound. ", "reaction_energy_eV": {"rev-vdW-DF2": -1.74, "r²SCAN+rVV10": -1.83, "optB88-vdW": -1.79, "RPBE": -1.13, "range": "0.70 eV, 43% of their mean size (0.09 eV without RPBE)", "signs": "agree"}, "in_rev-vdW-DF2": {"apart": {"Rh(cod)(Cp)*": "C to 1 Rh (×4); C to 2 Rh", "O*": "O to 4 Rh", "Rh(cod)*": "Rh to 4 Rh", "cyclo[CH(O)CHCHCHCH]*": "O to 2 Rh; C to 1 Rh (×4)"}, "at_the_top": {"bonds_to_the_slab_Å": {"C22–Rh(s)": [2.16], "C24–Rh(s)": [2.11], "C26–Rh(s)": [2.11], "C28–Rh(s)": [2.15], "C30–Rh(s)": [2.26, 2.53], "O32–Rh(s)": [2.1, 2.14, 2.16, 2.19]}, "own_bonds_Å": {"Rh1–C2": 2.1, "Rh1–C4": 2.1, "C2–C4": 1.42, "C4–C6": 1.51, "C6–C9": 1.54, "Rh1–C12": 2.1, "C9–C12": 1.52, "Rh1–C14": 2.08, "C12–C14": 1.42, "C14–C16": 1.51, "C2–C19": 1.52, "C16–C19": 1.54, "Rh1–C22": 2.4, "C22–C24": 1.48, "C24–C26": 1.48, "C26–C28": 1.48, "Rh1–C30": 2.41, "C22–C30": 1.48, "C28–C30": 1.47}, "bader_charge_e": -0.72, "bader_charges_e": {"Rh1": 0.44, "C2": -0.07, "C4": -0.06, "C6": 0.05, "C9": 0.05, "C12": -0.07, "C14": -0.07, "C16": 0.06, "C19": 0.05, "C22": -0.19, "C24": -0.11, "C26": -0.1, "C28": -0.13, "C30": -0.18, "O32": -0.83}, "work_function_eV": {"clean": 5.37, "with_it": 3.93}, "d_band_centre_of_the_bonded_atoms_when_clean_eV": -1.69, "largest_move_of_a_slab_atom_Å": 0.15, "structure_Å": "Rh1 0.00 0.00 4.35; C2 0.53 1.41 5.82; H3 1.43 1.92 5.46; C4 -0.71 1.78 5.23; H5 -0.69 2.57 4.47; C6 -2.06 1.56 5.88; H7 -2.83 1.75 5.11; H8 -2.22 2.31 6.67; C9 -2.23 0.13 6.42; H10 -3.30 -0.15 6.37; H11 -1.95 0.08 7.49; C12 -1.42 -0.88 5.63; H13 -2.00 -1.58 5.02; C14 -0.10 -1.28 5.99; H15 0.23 -2.27 5.64; C16 0.69 -0.74 7.15; H17 0.34 -1.18 8.11; H18 1.73 -1.06 7.03; C19 0.64 0.80 7.21; H20 1.55 1.18 7.70; H21 -0.20 1.15 7.84; C22 0.37 0.72 2.09; H23 0.14 1.75 2.38; C24 1.74 0.18 2.03; H25 2.57 0.67 2.56; C26 1.64 -1.30 2.02; H27 2.36 -1.90 2.59; C28 0.20 -1.65 2.05; H29 -0.16 -2.58 2.52; C30 -0.58 -0.41 2.05; H31 -1.64 -0.35 2.31; O32 -1.93 2.17 1.07; Rh(s) -0.55 0.81 0.14; Rh(s) 2.15 0.74 0.03; Rh(s) 2.14 -1.91 0.06; Rh(s) -0.53 -1.97 0.05; Rh(s) -3.25 0.78 0.03; Rh(s) -3.23 3.45 0.04; Rh(s) -0.56 3.48 0.03"}}, "notes": ["Rh(cod)(Cp)* is taken as it lands from the gas, with no full bond from its Rh to the slab. A form with one may be much lower, and may be the one in which it lands on another face.", "Whatever has over nine atoms other than H is in a wider cell than the rest. Each energy is taken against its own cell's clean slab."], "run_times": ["a search for a fragment's poses with the learned potential PET-MAD (156 atoms): 2,037 s on 16 vCPUs (AMD EPYC).", "a search for a step's saddles with the learned potential PET-MAD (157 atoms): 7,598 s on 16 vCPUs (AMD EPYC).", "rev-vdW-DF2 search for a saddle and its ends in our DFT code, with the learned potential PET-MAD choosing the steps (157 atoms): 12,960 s on 16 vCPUs (Intel Xeon).", "rev-vdW-DF2 relaxation of a slab in our DFT code (125 atoms): 209 s on 16 vCPUs (Intel Xeon).", "a run of our DFT code that needed more memory, 2 runs (125 to 157 atoms): 249 s each on 16 vCPUs (AMD EPYC).", "rev-vdW-DF2 single point on a slab in our DFT code, with a search for lower electronic states, 2 runs (125 to 157 atoms): 978 to 1,079 s each on 32 vCPUs (Intel Xeon).", "r²SCAN+rVV10 single point on a slab in our DFT code, with a search for lower electronic states, 2 runs (125 to 157 atoms): 558 to 852 s each on 16 vCPUs (AMD EPYC, Intel Xeon).", "optB88-vdW single point on a slab in our DFT code, with a search for lower electronic states, 2 runs (125 to 157 atoms): 173 to 208 s each on 16 vCPUs (AMD EPYC).", "RPBE single point on a slab in our DFT code, with a search for lower electronic states, 2 runs (125 to 157 atoms): 144 to 341 s each on 16 vCPUs (AMD EPYC, Intel Xeon).", "rev-vdW-DF2 single point on a slab in our DFT code, with a search for lower electronic states (125 atoms): 90 s on 16 vCPUs (AMD EPYC).", "searches for saddles and their ends with a learned potential, and not DFT (157 atoms): 29 s on one shared H100.", "rev-vdW-DF2 relaxation of a held top in our DFT code, with the learned potential PET-MAD choosing the steps (157 atoms): 261 s on 16 vCPUs (AMD EPYC).", "rev-vdW-DF2 force constants of an adsorbate by finite differences in our DFT code, 6 runs (157 atoms): 1,571 to 4,715 s each on 16 vCPUs (AMD EPYC, Intel Xeon)."]}